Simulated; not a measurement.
{"formula": "SrZn2WN4", "space_group": "I-42m", "property": "Seebeck coefficient against doping and temperature", "of": {"carriers": "holes"}, "method": {"name": "Boltzmann equation at a constant relaxation time, on HSE06's bands with spin–orbit coupling, as our own script fitted them to its levels and r²SCAN's", "program": "The DFT code and BoltzTraP2 26.3.1", "known_error": "In our only tests with gaps over 1 eV in r²SCAN, on three oxides and TiCoSb, whose gaps reach 2.2 eV, it fell short of all 14 measured coefficients, typically by a third."}, "notes": ["BoltzTraP2 interpolated the bands from 239 k-points that symmetry leaves distinct, and misses further points near the edges by about 1 meV.", "Each mass is that of one parabolic band with as many holes and the same conductivity or Seebeck coefficient.", "The values without an axis are for grains of all orientations side by side.", "While one sign of carrier conducts, the coefficient depends on how the relaxation time changes with energy, and not on its length. The second set of values has scattering in proportion to the density of states, which in doped crystals missed measurements by more, nearly always falling short, and sometimes had the wrong sign.", "Doping only moves the Fermi level in the static crystal's bands, which is crude at 10²¹ per cm³. Phonon drag and polarons are left out, and whether the crystal can be so doped or so heated isn't calculated.", "The remaining notes are on the crystal's structure and ground state.", "The gap in r²SCAN is typically 20 to 30% too narrow, by our tests."], "structure": {"cell": {"a": 5.345, "c": 7.589}, "sites": [["Sr", "2a", 0, 0, 0], ["Zn", "4d", 0, 0.5, 0.25], ["W", "2b", 0, 0, 0.5], ["N", "8i", 0.1998, 0.1998, 0.3548]], "relaxed_in": "r²SCAN", "starting_structure": "a calculated one from the Alexandria database"}, "values": {"net_doping_per_cm3": [1e+18, 1e+19, 1e+20, 1e+21], "seebeck_coefficient_microvolt_per_K": {"300 K": [594, 396, 211, 95], "600 K": [736, 539, 346, 186], "900 K": [817, 618, 422, 239]}, "seebeck_coefficient_with_scattering_by_density_of_states_microvolt_per_K": {"300 K": [522, 326, 141, -1], "600 K": [630, 432, 239, 77], "900 K": [713, 514, 319, 147]}, "seebeck_coefficient_by_axis_microvolt_per_K": {"a": {"300 K": [592, 395, 209, 85], "600 K": [724, 526, 332, 170], "900 K": [802, 604, 407, 225]}, "c": {"300 K": [605, 409, 230, 180], "600 K": [828, 630, 437, 268], "900 K": [884, 685, 488, 292]}}, "conductivity_over_relaxation_time_1e18_per_ohm_m_s": {"300 K": [0.027, 0.27, 2.6, 19], "600 K": [0.019, 0.19, 1.9, 16], "900 K": [0.016, 0.16, 1.5, 14]}, "conductivity_over_relaxation_time_by_axis_1e18_per_ohm_m_s": {"a": {"300 K": [0.037, 0.37, 3.5, 25], "600 K": [0.025, 0.25, 2.5, 20], "900 K": [0.019, 0.19, 1.9, 17]}, "c": {"300 K": [0.0063, 0.062, 0.6, 5.8], "600 K": [0.0072, 0.072, 0.73, 8.0], "900 K": [0.0085, 0.085, 0.86, 9.0]}}, "fermi_level_below_the_valence_band_top_eV": {"300 K": [-0.11, -0.05, 0.02, 0.13], "600 K": [-0.3, -0.18, -0.06, 0.08], "900 K": [-0.52, -0.34, -0.16, 0.03]}, "conductivity_mass_in_electron_masses": {"300 K": [1.1, 1.1, 1.1, 1.5], "600 K": [1.5, 1.5, 1.5, 1.8], "900 K": [1.8, 1.8, 1.8, 2.0]}, "seebeck_mass_in_electron_masses": {"300 K": [2.2, 2.2, 2.3, 3.4], "600 K": [3.3, 3.3, 3.4, 4.3], "900 K": [4.1, 4.1, 4.1, 4.4]}, "highest_power_factor_over_relaxation_time_1e10_W_per_m_K2_s": {"300 K": 17, "600 K": 56, "900 K": 81}, "doping_at_that_power_factor_per_cm3": {"300 K": 1e+21, "600 K": 1e+21, "900 K": 1e+21}, "seebeck_coefficient_at_that_power_factor_microvolt_per_K": {"300 K": 95, "600 K": 186, "900 K": 239}, "with_a_coefficient_of_at_least_100_microvolt_per_K": {"highest_power_factor_over_relaxation_time_1e10_W_per_m_K2_s": {"300 K": 16}, "doping_at_that_power_factor_per_cm3": {"300 K": 8e+20}, "seebeck_coefficient_at_that_power_factor_microvolt_per_K": {"300 K": 100}}, "gap_of_these_bands_eV": 2.92}, "ground_state": {"method": "r²SCAN", "program": "dft", "energy_above_hull_meV_per_atom": 65, "magnetic_order": "none"}, "notes_on_the_results": {"notes": ["The bands are r²SCAN's, corrected by a fit to HSE06's own levels at 44 k-points. Near the edges the fit misses a point that is left out of it by about 4 meV, on average.", "The bands have a gap of 2.92 eV, against a gap of 2.10 eV in r²SCAN with spin–orbit coupling.", "Within 0.3 eV of their top, the valence bands have maxima at the zone-boundary point k = (0.5, 0.5, 0) (2 valleys) and at the zone-boundary point k = (0.5, 0.5, 0.5) (2 valleys, 0.21 eV lower). Here k is in the reciprocal axes of the conventional cell. Valleys with a barrier of under 15 meV between them count as one.", "The highest power factor is sought among the dopings of 10¹⁷ to 10²¹ per cm³ that give the coefficient the carriers' own sign, and leave the Fermi level within 0.5 eV of the gap. At 300, 600 and 900 K it is still rising at one of those limits. At 300 K its coefficient is under 100 μV/K in size, so the carriers' own conduction of heat would leave a poor thermoelectric."]}, "run_times": {"this_property": ["r²SCAN+SOC single point with band energies, 3 runs (8 atoms, 75 k-points): from 12 s (bands at 40 k-points) to 16 s (bands at 190 k-points) on 16 vCPUs (AMD EPYC), summing to 40 s.", "r²SCAN+SOC single point with band energies, 2 runs (8 atoms, 75 k-points): 10 s (bands at 3 k-points) and 16 s (bands at 12 k-points) on 4 vCPUs (Intel Xeon).", "Gaussian-process model of a hybrid's correction to the bands, 3 runs: 1 to 2 s each on 4 vCPUs (AMD EPYC), summing to 5 s.", "HSE06+SOC single point with band energies, 2 runs (8 atoms, 75 k-points, light settings): 44 s (bands at 14 k-points) and 65 s (bands at 18 k-points) on 16 vCPUs (AMD EPYC).", "BoltzTraP2, band interpolation and Boltzmann transport (8 atoms, 12 bands, 239 irreducible k-points): 9 s on 4 vCPUs (AMD EPYC).", "BoltzTraP2, band interpolation and search for valleys (8 atoms, 12 bands, 239 irreducible k-points): 3 s on 4 vCPUs (AMD EPYC).", "Together these used 43 vCPU-minutes."]}}